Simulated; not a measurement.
{"formula": "CuInSe2", "space_group": "P-4m2", "property": "surface energy and work function", "of": {"face": "(1 0 1)", "terminations": ["CuIn, with Se at 0.73 Å beneath it as cut", "Se, with Se at 0.20 Å and CuIn at 0.94 Å beneath it as cut"]}, "method": {"name": "r²SCAN+rVV10 on a slab", "program": "dft", "known_error": "In our r²SCAN tests, work functions were 0.2 eV too low on average and up to 0.7 (37 faces of 16 crystals), and five elements' mean surface energies within 21% of measurement; compounds' are untested."}, "notes": ["The surface stress is rough: in our test on one face of a metal, it went from 0.8 to 1.9 N/m with the mesh and the thickness.", "The cut breaks 3.4 Cu–Se (2.41 Å) and 3.4 In–Se (2.61 Å) bonds per nm², for the two new faces together.", "The slab's two sides differ, so its energy and stress are their means, and any pair of numbers is in the order of the terminations.", "The slab is bare and stoichiometric. A learned potential (PET-OMat) chose its cut and starting positions, from which r²SCAN+rVV10 relaxed it, with its middle held. A reconstruction may have been missed, and no other thickness was tried.", "The remaining notes are on the crystal's structure and ground state.", "r²SCAN+rVV10 puts Cu's and Ag's filled d levels too high, so such a compound's gap is typically 0.6 to 1.1 eV too narrow, and can close."], "caution": "Some of these results are doubtful; see the notes after them.", "values": {"mean_surface_energy_J_per_m2": 0.68, "work_function_eV": [4.34, 6.1], "mean_tensile_surface_stress_averaged_over_directions_N_per_m": 0.6, "outer_atoms_move_out_from_slab_middle_A": [{"Cu": -0.72, "In": {"least": -0.88, "greatest": 1.05}}, {"Se": -0.05}]}, "measured": ["Measured on CuInSe2 (chalcopyrite, I-42d): work function 5.2 eV."], "structure": {"cell": {"a": 4.104, "c": 5.751}, "sites": [["Cu", "1a", 0, 0, 0], ["In", "1c", 0.5, 0.5, 0.5], ["Se", "2g", 0, 0.5, 0.2197]], "relaxed_in": "r²SCAN+rVV10", "starting_structure": "a calculated one from the Alexandria database", "slab": {"atoms": 40, "thickness_A": 16.7, "surface_cell": {"a": 7.06, "b": 8.21, "gamma": 90.0}}}, "ground_state": {"method": "r²SCAN+rVV10", "program": "dft", "energy_above_hull_meV_per_atom": 0, "magnetic_order": "none"}, "notes_on_the_results": {"notes": ["Relaxing doubles the face's cell.", "It moves In atoms by up to 1.1 Å, so the values are of a face that has rearranged, and may no longer end as it was cut."]}, "run_times": {"this_property": ["The learned potential PET-OMat, first guess at the structure, which DFT may not use (4 atoms): 8 s on 4 vCPUs (AMD EPYC).", "The learned potential PET-OMat, screening and relaxations of candidate slabs, 3 runs (at most 112 atoms): from 26 s (1 face) to 2.4 min (12 faces) on 16 vCPUs, summing to 3.7 min.", "r²SCAN+rVV10 relaxation in a fixed cell, 5 runs (cell with vacuum): from 30 s (24 atoms, 49 k-points, 4 steps) to 2.0 min (40 atoms, 30 k-points, 5 steps) on 16 vCPUs (AMD EPYC), summing to 5.9 min.", "r²SCAN+rVV10 single point, 8 runs: from 14 s (8 atoms, 1,200 k-points) to 98 s (40 atoms, 56 k-points, cell with vacuum) on 16 vCPUs (AMD EPYC), summing to 5.7 min.", "r²SCAN+rVV10 single point (4 atoms, 2,240 k-points): 33 s on 4 vCPUs (AMD EPYC).", "r²SCAN+rVV10 single point with band energies, 3 runs (cell with vacuum): from 37 s (24 atoms, 100 k-points, bands at 17 k-points) to 99 s (32 atoms, 70 k-points, bands at 21 k-points) on 16 vCPUs (AMD EPYC), summing to 3.7 min.", "Together these used 5.1 vCPU-hours.", "These runs were for 5 cuts of its faces together."]}}